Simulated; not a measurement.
{"formula": "ZrMnNiSi2", "space_group": "I-4m2", "property": "electric field gradients and quadrupole couplings", "method": {"name": "r²SCAN", "program": "our DFT code", "known_error": "In our tests on 74 crystals, none a known magnet or with a U, 83 quadrupole couplings lay typically 10% from the measured ones, but small ones can be far off, and in four salts with nearly degenerate d orbitals Fe's Mössbauer splittings were mostly 1.6 to 3 times too large."}, "notes": ["The gradients are for atoms at rest. Vzz is the tensor's principal value of largest size. A coupling is the size of eQVzz/h, for the isotope's tabulated quadrupole moment Q (Stone, IAEA, INDC(NDS)-0833, 2021).", "The gradient at Ni is less sure than the known error says. In our repeats of gradients over 0.3 × 10²¹ V/m² that passed our other checks, our DFT code's and VASP's sizes differed by over a quarter at 17 of 48 sites of Ni and 12 of 44 of Ir, against 4% of all others.", "The remaining notes are on the crystal's structure and ground state.", "r²SCAN can give a metal moments that are too large, or that the real one lacks, and can choose the wrong order."], "caution": "Some of these results are doubtful; see the notes after them.", "values": {"sites": {"Zr": {"Vzz_1e21_V_per_m2": 0.44, "asymmetry": 0.95, "isotope": "91Zr", "quadrupole_coupling_size_MHz": 1.88, "highest_NQR_line_MHz": 0.5}, "Mn": {"Vzz_1e21_V_per_m2": -2.45, "asymmetry": 0.79, "Vzz_axis": "at 40° to its shortest bond (to Si)", "isotope": "55Mn", "quadrupole_coupling_size_MHz": 19.5, "highest_NQR_line_MHz": 5.35}, "Ni": {"Vzz_1e21_V_per_m2": 1.59, "asymmetry": 0.65, "isotope": "61Ni", "quadrupole_coupling_size_MHz": 6.22, "highest_NQR_line_MHz": 3.32}, "Si": {"Vzz_1e21_V_per_m2": -1.36, "asymmetry": 0.42}}}, "structure": {"cell": {"a": 3.743, "c": 10.174}, "sites": [["Zr", "2a", 0, 0, 0], ["Mn", "2c", 0, 0.5, 0.25], ["Ni", "2d", 0, 0.5, 0.75], ["Si", "4e", 0, 0, 0.3865]], "relaxed_in": "r²SCAN", "starting_structure": "a calculated one from the Open Quantum Materials Database"}, "ground_state": {"method": "r²SCAN", "program": "our DFT code", "energy_above_hull_meV_per_atom": 74, "magnetic_order": "antiferromagnetic"}, "notes_on_the_results": {"notes": ["By Löwdin's projections, Mn's d orbitals hold 5.87 electrons, and dxy + dx²−y² − (dxz + dyz)/2 − dz² is −0.18, with z along the axis of Vzz. These counts move charge from anions to cations, so they compare only between sites with like neighbours, and to about 0.03 electron. A positive imbalance makes Vzz more positive, but uneven p orbitals, which aren't counted, often outweigh it.", "At Zr, Ni and Si, a coarser mesh of k-points may change the gradient by up to a quarter, or by 0.04 × 10²¹ V/m² where it is small.", "The gradients are those of the magnetic state, whose order, uneven filling of the orbitals or slight distortion can give a site a gradient or an asymmetry that the structure's symmetry forbids. Where it makes a site's atoms differ, the largest is given. Vzz runs from −1.36 to −1.32 at Si. An NQR line leaves out the hyperfine field of that order, which would split it.", "Where the asymmetry is near 1, Vzz's sign and axis say little.", "The remaining notes are on the crystal's structure and ground state.", "In its magnetic order, a distortion strains the crystal by up to 0.8% and shifts atoms by up to 0.03 Å, which is averaged out in the structure that is given."]}, "run_times": {"this_property": ["Our DFT code, r²SCAN single point with electric field gradients, 2 runs (10 atoms, spin-polarised): 78 s (1,512 k-points) and 2.6 min (3,240 k-points) on 16 vCPUs (AMD EPYC).", "Our DFT code, r²SCAN single point (10 atoms, 768 k-points, spin-polarised): 45 s on 16 vCPUs (AMD EPYC).", "Together these used 75 vCPU-minutes."]}}